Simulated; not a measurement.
{"formula": "WNiRh", "space_group": "Imm2", "property": "plasma frequency and Fermi velocity", "method": {"name": "r²SCAN", "program": "The DFT code and BoltzTraP2 26.3.1", "known_error": "In our tests on 28 metals, its plasma frequencies missed the measured ones by 13% in the median and were mostly too high, most of all in the magnets Fe and FeSn, at 1.7 and 2.6 times the measured."}, "notes": ["BoltzTraP2 interpolated the bands from 795 irreducible k-points. The sums over the Fermi surface are at 300 K, without spin–orbit coupling. The plasma frequency is Drude's, unscreened. All electrons are taken to have one mean free path λ, which isn't calculated. Correlations that make electrons heavier are left out."], "structure": {"cell": {"a": 2.708, "b": 3.687, "c": 7.981}, "sites": [["W", "2a", 0, 0, 0], ["Ni", "2a", 0, 0, 0.338], ["Rh", "2a", 0, 0, 0.6723]], "relaxed_in": "r²SCAN", "starting_structure": "a calculated one from the Alexandria database"}, "values": {"plasma_frequency_eV": 5.67, "rms_fermi_velocity_1e5_m_per_s": 4.95, "resistivity_times_mean_free_path_1e-16_ohm_m2": 7.97, "lowest_plasma_frequency_eV": 3.79, "highest_plasma_frequency_eV": 7.34, "resistivity_times_mean_free_path_along_best_axis_1e-16_ohm_m2": 4.82, "resistivity_times_mean_free_path_along_worst_axis_1e-16_ohm_m2": 19.0}, "ground_state": {"method": "r²SCAN", "program": "dft", "energy_above_hull_meV_per_atom": 32, "magnetic_order": "none"}, "notes_on_the_results": {"notes": ["The plasma frequency is 7.34 eV along a, 5.32 along b and 3.79 along c, with a root mean square of 5.67. On their own k-mesh, these sums have 0.67 states per eV and atom at the Fermi level.", "The resistivity times λ is 4.82 × 10⁻¹⁶ Ω m² along a, 8.59 along b and 19.0 along c, with a harmonic mean of 7.97."]}, "run_times": {"this_property": ["r²SCAN single point with band energies, 3 runs (3 atoms, 1,125 k-points): from 16 s (bands at 308 k-points) to 16 s (bands at 320 k-points) on 4 vCPUs (AMD EPYC), summing to 48 s.", "BoltzTraP2, band interpolation and Boltzmann transport, 2 runs (3 atoms, 4 bands): 10 s (308 irreducible k-points) and 12 s (795 irreducible k-points) on 4 vCPUs (AMD EPYC).", "Together these used 4.7 vCPU-minutes."]}}